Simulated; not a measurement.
{"what": "The passage of one C atom through graphene with a four-atom hole (one C and its three neighbours) whose 6 rim atoms each carry one H.", "series": ["Non-metal atoms through graphene with a four-atom hole (one C and its three neighbours) whose 6 rim atoms each carry one H (the atom changes)", "C atoms through openings in graphene (the opening changes)"], "method": "Plane-wave PAW DFT in VASP 6.6.1, with Gaussian smearing of 0.05 eV, and a correction of the energy for the cell's dipole. Structures, and every value that names no other method, are from r²SCAN+rVV10 on a shifted 2×2 k-mesh, at its own lattice constant. Structures, paths and vibrations are on quicker settings (450 eV, coarser grids and softer datasets), and the values under energies are single points at 500 eV. At each minimum and top the next lower total moment was tried too. So was the next higher, if the free guest and the empty sheet have that much, if moments were opposed, or if the gap for turning a spin was under 1.2 eV. Where a low-lying state had two or more unpaired electrons on separate atoms, one start with those opposed was tried as well. The values of HSE06+D3(BJ), rev-vdW-DF2, RPBE+D3(0) are single points at those structures, from r²SCAN+rVV10's lowest spin state and any of another total within 0.4 eV, and not their own minima or saddles. D3 is added by the library dftd3, with no three-body term. Each value under energies includes the change that r²SCAN+rVV10 gave on a shifted 4×4 k-mesh. The periodic cell is neutral, with one guest, and the sheet free-standing, with no substrate or field. Spin is collinear, with no spin–orbit coupling. Energies are static, with no zero-point or thermal terms, except where they say so.", "search": "The learned potential PET-MAD-S 1.6 proposed the structures: it dropped the atom on up to ten spots of each face (or of one, where they're alike) and put it at 16 random places in the sheet, all within 3.1 Å of the defect's middle, and relaxed 1 way through, of which 1 had its minima relaxed in DFT. The minima and tops given here were then relaxed in r²SCAN+rVV10, with every atom free and the cell fixed, by our own optimiser. A hop's images were roughly relaxed across it, each with a spring to its proposed place, and its saddle was then converged with no spring. A saddle's order was tested only in the guest's own vibrations. The atom was also dropped into the widest channel in r²SCAN+rVV10 itself, and straight over the potential's best landing if that lay within the sheet and no other drop had reached it. The potential disfavours an unbonded atom, so DFT also tried it in the widest straight channel, which promised no lower way. The path is the lowest over all those hops, which may be joined through copies by symmetry. Hops that looked far lower than the highest weren't climbed. No path was tried on which the atom stays behind in place of one of the sheet's, or carries one away, so a lower route may exist.", "lab_check": "This kind missed its only measured barrier: r²SCAN+rVV10 gives 4.2 eV for H through flat graphene, four times the 1.0 eV that one lab infers for it (Sun et al., arXiv:1912.09220), perhaps of another process. H's binding to graphene is within 3% of a value inferred from its lifetime on graphite, and Si's bond in graphene's vacancy within 4% of its imaged length. Six of seven observed sites or moments are right. The exception is H on h-BN, which is seen on B in a thin film, and here rests unbonded. Nothing is checked for the chalcogenides, or for a barrier at a defect.", "known_errors": "The search can miss a lower path or minimum. Two random cases that were searched again, harder and from another seed, gave the same within 1 meV, which is too few to say how often. The cell's size is still untested for atoms. The other functionals are at the main one's lattice constant, so part of their spread is strain. In graphene and h-BN, RPBE gains about 0.8 eV for each Å by which the sheet's bonds lengthen in all, which can be most of a low barrier, and rev-vdW-DF2 a third of that. ", "definitions": "A minimum counts if the guest has pulled none of the sheet's atoms from its place and lies within 3.9 Å of the defect's axis, or else only where no other was found. A landing is the lowest such one that an atom dropped from that side relaxed into, which can lie within the sheet, or any lower one on the paths at over 0.5 Å from the middle on that side, if the way from there has the same top. A barrier is the path's top over that landing, so it leaves out the energy to get away again afterwards. The binding energy is the free atom's and the empty sheet's, less that of the deepest minimum that counts, which needn't lie on the path. A height is over the sheet's middle plane, as that lies about the atom. ", "doubts": ["Some of these results are doubtful; see the notes after them."], "empty_sheet": {"cell": "C68H6", "lattice_constant_A": 2.456, "faces_are_alike": true, "widest_straight_channel_radius_to_the_nuclei_A": 1.65, "buckling_A": 1.88, "cell_moment_muB": {"r²SCAN+rVV10": 2.0, "HSE06+D3(BJ)": 2.0, "rev-vdW-DF2": 2.0, "RPBE+D3(0)": 2.0}, "about": "It was relaxed from the lowest form that an earlier search, in our DFT code, had found from starts near the plain cut. One whose atoms have hopped to other sites could be lower.", "largest_move_as_the_opening_relaxed_A": 1.59}, "free_atom_moment_muB": {"r²SCAN+rVV10": 2.0, "HSE06+D3(BJ)": 2.0, "rev-vdW-DF2": 2.0, "RPBE+D3(0)": 2.0}, "outcome": "A trap lies on the path, out of which the atom has to climb about 5.4 eV in r²SCAN+rVV10, more than the barrier from above. In r²SCAN+rVV10 the top lies 2.3 eV under the free atom, so the barrier and any rate are only those of moving between two bound sites, and not of getting free. In r²SCAN+rVV10 the opening holds the atom 2.1 eV more tightly than the perfect sheet's face does, so getting away costs more than passing. The guest is one of the sheet's own elements, so it can fill an empty site, or change places with one of the sheet's atoms. Only its own passage was searched, and such an exchange may be far easier, so no rate is given. On this very path the guest pushes a like atom out of the lower face, and the highest point that was calculated before that lies only 0.3 eV over the landing, in r²SCAN+rVV10 on the quicker settings. So the element probably gets through far more easily than the barrier suggests, which is only that for the same atom to come out.", "energies": {"barrier_from_above_eV": {"r²SCAN+rVV10": 0.84, "HSE06+D3(BJ)": 0.88, "rev-vdW-DF2": 0.84, "RPBE+D3(0)": 0.81}, "binding_energy_eV": {"r²SCAN+rVV10": 3.1, "HSE06+D3(BJ)": 3.14, "rev-vdW-DF2": 3.33, "RPBE+D3(0)": 3.07}, "top_over_the_free_atom_eV": {"r²SCAN+rVV10": -2.27, "HSE06+D3(BJ)": -2.26, "rev-vdW-DF2": -2.5, "RPBE+D3(0)": -2.26}, "deepest_minimum_over_an_adatom_on_the_perfect_sheet_eV": {"r²SCAN+rVV10": -2.1, "HSE06+D3(BJ)": -2.17, "rev-vdW-DF2": -2.0, "RPBE+D3(0)": -1.93}, "top_over_an_adatom_on_the_perfect_sheet_eV": {"r²SCAN+rVV10": -1.27, "HSE06+D3(BJ)": -1.29, "rev-vdW-DF2": -1.16, "RPBE+D3(0)": -1.12}}, "agreement": {"barrier_from_above": "The 4 functionals span 0.070 eV (8% of r²SCAN+rVV10's value), and agree on the sign.", "binding_energy": "The 4 functionals span 0.26 eV (8% of r²SCAN+rVV10's value), and agree on the sign.", "top_over_the_free_atom": "The 4 functionals span 0.24 eV (11% of r²SCAN+rVV10's value), and agree on the sign."}, "the_guest's_vibrations_per_cm": {"about": "Harmonic, and negative where imaginary. The sheet is held still, so the top's lowest, which is taken as the one along the path, can be real. Those under about 100, or 200 for H, are within the noise.", "at_the_landing_from_above": [398, 599, 654], "at_the_top": [131, 321, 747]}, "what_zero_point_energy_would_add_to_the_barrier_eV": -0.04, "landing_from_above": {"height_A": 0.91, "nearest_neighbours_A": {"C": [1.57, 1.58, 1.67]}, "moment_in_the_guest's_paw_sphere_muB": 0.38, "guest_bader_charge_e": -0.14, "largest_move_of_a_sheet_atom_A": 0.26, "cell_moment_muB": 0, "largest_opposed_moments_in_the_atoms'_spheres_muB": {"r²SCAN+rVV10": [0.41, -0.13], "HSE06+D3(BJ)": [0.41, -0.13], "RPBE+D3(0)": [0.35, -0.09]}}, "top_of_the_path": {"height_A": 0.73, "nearest_neighbours_A": {"C": [1.5]}, "moment_in_the_guest's_paw_sphere_muB": 0.44, "guest_bader_charge_e": -0.17, "largest_move_of_a_sheet_atom_A": 0.66, "cell_moment_muB": {"r²SCAN+rVV10": 0.0, "HSE06+D3(BJ)": 0.0, "rev-vdW-DF2": 0.08, "RPBE+D3(0)": 0.02}, "largest_opposed_moments_in_the_atoms'_spheres_muB": {"r²SCAN+rVV10": [0.48, -0.14], "HSE06+D3(BJ)": [0.48, -0.14], "rev-vdW-DF2": [0.46, -0.09], "RPBE+D3(0)": [0.46, -0.1]}, "energy_of_deforming_the_sheet_alone_eV": 1.27}, "held_in_the_widest_channel": {"about": "In r²SCAN+rVV10 on the quicker settings, with the atom held at the height at which that is narrowest, and all else roughly relaxed on a spring. It needn't be a minimum or a saddle.", "over_the_free_atom_eV": 0.01}, "lower_minimum_with_an_atom_of_the_sheet_out_of_its_place": {"under_the_deepest_that_counts_on_the_quicker_settings_eV": 4.58, "height_A": -0.0, "from_the_axis_A": 1.38, "nearest_neighbours_A": {"H": [1.1, 1.1], "C": [1.5, 1.5]}, "sheet_bonds_opened": ["C–H from 1.08 to 2.15 Å", "C–H from 1.08 to 2.15 Å"]}, "path": {"about": "From above to below, in r²SCAN+rVV10 on the quicker settings and the coarser mesh. Energies count from the landing from above, and the images' include the smearing's entropy. Images are only roughly relaxed, on springs, and can lie a few per cent over a saddle. Of two humps in a hop that mirror each other only one was climbed.", "steps": [{"minimum_eV": 0.0, "height_A": 0.91, "nearest_neighbours_A": {"C": [1.57, 1.58, 1.67]}}, {"hop": "climbed", "top_eV": 0.26, "images_height_A": [0.91, 1.0, 1.0, 0.9, 0.91], "images_eV": [0.0, 0.05, 0.26, 0.13, 0.02], "images_cell_moment_muB": [0.0, 0.0, 0.0, 0.0, 0.0]}, {"minimum_eV": 0.02, "height_A": 0.91, "nearest_neighbours_A": {"C": [1.51, 1.53, 1.57, 1.6]}}, {"hop": "climbed", "top_eV": 0.83, "images_height_A": [0.91, 1.0, 0.76, 0.82, 0.73, 0.62, 0.38, -0.0], "images_eV": [0.02, 0.25, 0.07, 0.62, 0.83, -0.39, -4.32, -4.58], "images_cell_moment_muB": [0.0, 0.0, 0.0, 2.0, 0.0, 2.0, 2.0, 2.0], "its_dips_relaxed": [{"minimum_eV": 0.0, "height_A": 0.9, "nearest_neighbours_A": {"C": [1.57, 1.58, 1.67]}}]}, {"minimum_eV": -4.58, "height_A": -0.0, "nearest_neighbours_A": {"H": [1.1, 1.1], "C": [1.5, 1.5]}}, {"hop": "a copy of another by symmetry", "top_eV": 0.83, "images_height_A": [0.0, -0.38, -0.62, -0.73, -0.82, -0.76, -1.0, -0.91], "images_eV": [-4.58, -4.32, -0.39, 0.83, 0.62, 0.07, 0.25, 0.02], "images_cell_moment_muB": [2.0, 2.0, 2.0, 0.0, 2.0, 0.0, 0.0, 0.0], "its_dips_relaxed": [{"minimum_eV": 0.0, "height_A": -0.9, "nearest_neighbours_A": {"C": [1.57, 1.58, 1.67]}}]}, {"minimum_eV": 0.02, "height_A": -0.91, "nearest_neighbours_A": {"C": [1.51, 1.53, 1.57, 1.6]}}, {"hop": "a copy of another by symmetry", "top_eV": 0.26, "images_height_A": [-0.91, -0.9, -1.0, -1.0, -0.91], "images_eV": [0.02, 0.13, 0.26, 0.05, 0.0], "images_cell_moment_muB": [0.0, 0.0, 0.0, 0.0, 0.0]}, {"minimum_eV": 0.0, "height_A": -0.91, "nearest_neighbours_A": {"C": [1.57, 1.58, 1.67]}}], "crosses_this_far_from_the_axis_A": 1.4}, "structures": {"about": "Cartesian positions in Å, from r²SCAN+rVV10, of the guest and then of 24 of the sheet's atoms about its way.", "cell": [[14.737, 0.0, 0.0], [-7.368, 12.762, 0.0], [0.0, 0.0, 14.0]], "empty": ["C -1.37 2.21 0.94", "C -1.26 3.56 0.55", "C 1.23 -2.29 -0.94", "C 2.45 -2.87 -0.55", "C 2.52 0.05 -0.02", "C 3.68 -0.70 -0.20", "C 1.30 2.15 0.02", "C 2.51 1.45 0.00", "C 3.68 -2.13 -0.36", "C -3.67 -0.69 0.26", "C -2.44 -4.26 -0.13", "C -3.65 -2.11 0.00", "C -2.43 -2.83 -0.26", "C -2.55 0.05 0.68", "C -2.54 1.46 0.69", "C 0.00 -4.30 -0.34", "C -1.23 -2.23 -0.68", "C -0.01 -2.93 -0.69", "H -1.23 -1.19 -0.97", "H -1.64 -0.48 0.97", "H -0.53 1.70 1.39", "H 0.41 1.59 -0.17", "H 1.58 -0.44 0.17", "H 1.21 -1.31 -1.39"], "landing_from_above": ["C 0.07 -1.98 0.38", "C -1.38 2.21 0.94", "C -1.26 3.56 0.55", "C 1.16 -2.19 -0.74", "C 2.46 -2.85 -0.43", "C 2.52 0.06 0.06", "C 3.68 -0.69 -0.10", "C 1.31 2.16 0.05", "C 2.52 1.46 0.04", "C 3.66 -2.13 -0.22", "C -3.66 -0.68 0.29", "C -2.45 -4.25 -0.19", "C -3.63 -2.12 0.07", "C -2.44 -2.83 -0.19", "C -2.55 0.05 0.70", "C -2.54 1.46 0.69", "C -0.01 -4.36 -0.55", "C -1.16 -2.16 -0.58", "C -0.03 -3.01 -0.94", "H -1.31 -1.23 -1.15", "H -1.64 -0.46 1.00", "H -0.55 1.70 1.41", "H 0.42 1.58 -0.12", "H 1.58 -0.41 0.28", "H 1.24 -1.30 -1.37"], "top_of_the_path": ["C -0.65 -1.13 0.47", "C -1.38 2.21 0.95", "C -1.26 3.55 0.56", "C 1.23 -2.27 -0.90", "C 2.48 -2.87 -0.55", "C 2.53 0.05 0.01", "C 3.69 -0.69 -0.20", "C 1.31 2.15 0.06", "C 2.52 1.45 0.02", "C 3.69 -2.13 -0.35", "C -3.68 -0.69 0.29", "C -2.45 -4.23 -0.10", "C -3.66 -2.12 0.10", "C -2.47 -2.82 -0.14", "C -2.59 0.05 0.74", "C -2.54 1.46 0.69", "C 0.01 -4.28 -0.34", "C -1.22 -2.07 -0.55", "C 0.03 -2.91 -0.67", "H -1.44 -1.54 -1.49", "H -1.74 -0.48 1.28", "H -0.54 1.69 1.40", "H 0.42 1.56 -0.10", "H 1.59 -0.42 0.24", "H 1.21 -1.28 -1.32"]}, "notes_on_the_results": {"doubts": ["1 of the proposed minima didn't relax in DFT, and could be lower."]}, "run_times": ["r²SCAN+rVV10 relaxations of the perfect sheet's unit in VASP, at eight lattice constants (2 atoms): 292 s on 8 vCPUs (AMD EPYC).", "r²SCAN+rVV10 relaxation in VASP, with any trials of other spin states, 9 runs (74 to 75 atoms): 2,996 to 24,413 s each on 16 vCPUs (AMD EPYC, Intel Xeon).", "a search for resting places and paths, by the learned potential PET-MAD-S 1.6 (75 atoms): 802 s on 8 vCPUs (AMD EPYC).", "r²SCAN+rVV10 relaxation of one image across its path, in VASP, 16 runs (75 atoms): 1,543 to 11,135 s each on 16 vCPUs (AMD EPYC, Intel Xeon).", "r²SCAN+rVV10 search for a saddle in VASP, with the guest's vibrations and any trials of other spin states there, 3 runs (75 atoms): 4,168 to 8,714 s each on 16 vCPUs (AMD EPYC).", "r²SCAN+rVV10 search for the lowest crossing of two spin states, in VASP, 3 runs (75 atoms): 15,807 to 18,252 s each on 16 vCPUs (AMD EPYC).", "single points in VASP, with any trials of other spin states, by r²SCAN+rVV10, rev-vdW-DF2, RPBE+D3(0), 3 runs (74 to 75 atoms): 7,992 to 19,396 s each on 16 vCPUs (Intel Xeon).", "single points in VASP, with any trials of other spin states, by r²SCAN+rVV10, HSE06+D3(BJ), 3 runs (74 to 75 atoms): 4,671 to 9,113 s each on 32 vCPUs (AMD EPYC).", "single points in VASP, with any trials of other spin states, by r²SCAN+rVV10 (74 atoms): 5,126 s on 16 vCPUs (AMD EPYC).", "the guest's vibrations by finite differences, in r²SCAN+rVV10, in VASP (75 atoms): 2,971 s on 16 vCPUs (Intel Xeon).", "single points in VASP, with any trials of other spin states, by r²SCAN+rVV10, rev-vdW-DF2, RPBE+D3(0) (1 atoms): 473 s on 8 vCPUs (AMD EPYC).", "single points in VASP, with any trials of other spin states, by r²SCAN+rVV10, HSE06+D3(BJ) (1 atoms): 333 s on 8 vCPUs (AMD EPYC).", "single points in VASP, with any trials of other spin states, by r²SCAN+rVV10 (1 atoms): 150 s on 8 vCPUs (AMD EPYC)."]}